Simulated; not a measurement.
{"formula": "YAg7Zn5", "space_group": "Imm2", "property": "plasma frequency and Fermi velocity", "method": {"name": "r²SCAN", "program": "The DFT code and BoltzTraP2 26.3.1", "known_error": "In our tests on 28 metals, its plasma frequencies missed the measured ones by 13% in the median and were mostly too high, most of all in the magnets Fe and FeSn, at 1.7 and 2.6 times the measured."}, "notes": ["BoltzTraP2 interpolated the bands from 1219 irreducible k-points. The sums over the Fermi surface are at 300 K, without spin–orbit coupling. The plasma frequency is Drude's, unscreened. All electrons are taken to have one mean free path λ, which isn't calculated. Correlations that make electrons heavier are left out."], "values": {"plasma_frequency_eV": 5.32, "rms_fermi_velocity_1e5_m_per_s": 6.99, "resistivity_times_mean_free_path_1e-16_ohm_m2": 13.1, "lowest_plasma_frequency_eV": 5.08, "highest_plasma_frequency_eV": 5.69, "resistivity_times_mean_free_path_along_best_axis_1e-16_ohm_m2": 11.7, "resistivity_times_mean_free_path_along_worst_axis_1e-16_ohm_m2": 14.4}, "structure": {"cell": {"a": 5.13, "b": 9.223, "c": 9.281}, "sites": [["Y", "2a", 0, 0, 0], ["Ag", "2a", 0, 0, 0.3459], ["Ag", "2a", 0, 0, 0.6491], ["Ag", "2b", 0, 0.5, 0.2836], ["Ag", "4d", 0, 0.2929, 0.5074], ["Ag", "4d", 0, 0.3484, 0.0023], ["Zn", "2b", 0, 0.5, 0.7254], ["Zn", "8e", 0.2496, 0.252, 0.7552]], "relaxed_in": "r²SCAN", "starting_structure": "a calculated one from the Alexandria database"}, "ground_state": {"method": "r²SCAN", "program": "dft", "energy_above_hull_meV_per_atom": 4, "magnetic_order": "none"}, "notes_on_the_results": {"notes": ["The plasma frequency is 5.69 eV along a, 5.16 along b and 5.08 along c, with a root mean square of 5.32. On their own k-mesh, these sums have 0.37 states per eV and atom at the Fermi level.", "The resistivity times λ is 11.7 × 10⁻¹⁶ Ω m² along a, 13.4 along b and 14.4 along c, with a harmonic mean of 13.1."]}, "run_times": {"this_property": ["r²SCAN single point with band energies, 8 runs (13 atoms, 256 k-points): from 16 s (bands at 72 k-points) to 55 s (bands at 609 k-points) on 16 vCPUs (AMD EPYC), summing to 5.7 min.", "BoltzTraP2, band interpolation and Boltzmann transport, 4 runs (13 atoms): from 8 s (7 bands, 72 irreducible k-points) to 13 s (8 bands, 1,219 irreducible k-points) on 4 vCPUs (AMD EPYC), summing to 39 s.", "Together these used 94 vCPU-minutes."]}}